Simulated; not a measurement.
{"film": "amorphous In–Ga–Zn oxide (In:Ga:Zn = 3:1:2)", "defect": "one added H", "method": "Plane-wave PAW DFT in VASP 6.6.1, with the potentials In_d, Ga_d_GW, Zn, O and H, at 450 eV, in a periodic amorphous cell of about 72 metal atoms, made self-consistent at the one k-point (¼, ¼, ¼). Each run begins with a rough one in PBEsol, which in a charged cell gives a BRMIX warning, as it starts from neutral atoms. Every run is a single point at a structure that r²SCAN relaxed in our DFT code, in a cell that a learned potential had quenched. A defect's structure is a minimum from a search about one site. It needn't be the lowest there, nor its charge the stable one. The cell has one defect for about 100 O, and a uniform background cancels any charge. Its O are matched to the perfect film's by the least movement, which also names any vacant site, and a distance from the defect is from the nearest of that site and its H. r²SCAN and LAK are meta-GGAs, and HSE06 is a screened hybrid. A quadrupole coupling, as NMR sees it, is C_Q = eQV_zz/h, where V_zz is the largest principal value in size of the electric field gradient at the nucleus, with the atoms at rest and no spin. η is that tensor's asymmetry, from 0 to 1, and near 1 the sign of C_Q means little. Q is 2.85783 for ²H, −25.58 for ¹⁷O, 772 for ¹¹⁵In, 107 for ⁷¹Ga and 122 for ⁶⁷Zn, in mb (Pyykkö, Mol. Phys. 116, 1328, 2018), the last good to 8%. The cores are frozen, so their polarisation is left out. The atoms described are any H, any hydroxyl's O, the nearest metal to any H on metal and, where electrons are trapped, the nearby metal or pair of metals whose spheres gain most s electrons in r²SCAN. Beside an H, those must also match the metals that hold the electrons in our DFT code. If that leaves no O or no metal, the most changed one is added, which is that within 4 Å whose 1s level the defect moves most, up or down. In, Ga and Zn count as bonded to O within 2.65, 2.35 and 2.5 Å, and to H within 2.45, 2.2 and 2.25, and H to O within 1.3.", "film's_making": "The film is modelled by 7 cubic, periodic and stoichiometric cells of 168 atoms, with no surface and no hydrogen of their own. A learned potential cooled each from a melt, at 10 K/ps from 1,900 to 700 K, at no pressure. 1 more of this film's cells was dropped for beginning to crystallise. r²SCAN relaxed the cells to zero pressure, though a cube keeps a shear stress of about 1 GPa, and aged them: it put a vacancy (neutral, and +2) or a proton at each O, or a hydride beside each metal atom, relaxed, undid that and relaxed again, and kept any form that was over 0.04 eV lower with no O–O or metal–metal bond. A wider search can still find lower ones. A sputtered or ALD film isn't made so, and its structure may differ.", "known_errors": "Against PySCF's r²SCAN with all electrons in 11 small molecules, the gradients at In, Ga and Zn were on average 10 to 12% too small with the usual potentials, and 2 to 4% with semicore ones, which free the next s and p shells. With either they were about 4% too small at O, and 3% too large at H. In four cells of amorphous InGaZnO₄, semicore potentials raised In's by 10%, Ga's by 9% and Zn's by 4%. No value here is corrected for that. In five defects' cells with the usual potentials, a cutoff of 600 eV or four k-points moved an element's in r²SCAN by under 1% on average. No larger cell was tried, and no second code has repeated a film.", "lab_check": "Against seven measured couplings of Zn, Ga and O in crystalline oxides and hydroxides, r²SCAN's median miss was 20%, which misses our bar of 15%, LAK's 20% and HSE06's 18%. r²SCAN's were 20 to 26% too small at three Ga, 43% at the one Zn, and up to 17% too large at three O. With semicore potentials, which we tried afterwards, its median miss was 18%. We found none at In or H, or in a film.", "series": "Quadrupole couplings: added H atoms in amorphous In–Ga–Zn oxide (In:Ga:Zn = 3:1:2)", "cell": {"name": "cell 5, site 82", "atoms_with_no_defect": "In36 Ga12 Zn24 O96", "side_Å": 13.01, "film's_density_g/cm³": 6.19}, "charge": "+1", "hydrogen_is": "a hydroxyl", "atoms_within_4_Å_of_the_defect_or_described_below,_by_their_numbers_in_this_cell,_xyz_in_Å": "H 168: 0.00 0.00 0.00; O 82: 0.18 0.73 -0.62; O 119: -0.58 -1.67 1.02; O 94: 1.18 0.84 1.95; In 13: -1.19 0.52 -2.25; In 30: -0.58 -0.22 2.60; In 1: 2.12 0.28 -1.78; Ga 42: -0.67 -2.68 -0.59; In 25: 1.31 2.53 0.62; O 122: -0.99 -1.78 -2.20; O 128: -2.14 1.06 2.01; O 145: 2.85 -1.25 -0.48; O 126: 2.95 1.47 -0.19; O 87: -3.11 0.43 -1.16; In 0: 3.10 -0.03 1.34; O 134: 0.68 0.22 -3.32; Zn 54: -3.13 1.66 0.29; O 130: 0.90 -3.63 -0.47; O 113: 0.82 3.65 -1.03; Zn 68: -2.14 -2.78 1.84; Zn 50: 0.48 -1.75 -3.55", "nuclei": [{"nucleus": "²H of atom 168", "is": "a hydroxyl's H", "neighbours_(and_how_many_O_each_metal_has)": "nearest O at 0.977 and 2.04 Å; its O has In at 2.14 Å (6 O), In at 2.31 Å (6 O), In at 2.46 Å (6 O)", "C_Q_MHz": {"r²SCAN": 0.261, "LAK": 0.26, "HSE06": 0.262}, "η": {"r²SCAN": 0.02, "LAK": 0.02, "HSE06": 0.02}}, {"nucleus": "¹⁷O of atom 82", "is": "a hydroxyl's O", "neighbours_(and_how_many_O_each_metal_has)": "In at 2.14 Å (6 O), In at 2.31 Å (6 O), In at 2.46 Å (6 O); H at 0.977 Å", "from_the_defect_Å": 0.98, "in_the_perfect_film": "In at 2.07 Å (6 O), In at 2.13 Å (6 O), In at 2.15 Å (6 O)", "moved_from_there_Å": 0.44, "in_the_perfect_film_in_r²SCAN": {"C_Q_MHz": 5.03, "η": 0.55}, "C_Q_MHz": {"r²SCAN": -5.48, "LAK": -5.79, "HSE06": -5.46}, "η": {"r²SCAN": 0.51, "LAK": 0.44, "HSE06": 0.55}}, {"nucleus": "¹¹⁵In of atom 1", "is": "the most changed metal within 4 Å", "neighbours": "O at 2.11, 2.14, 2.15, 2.22, 2.31 and 2.44 Å; nearest metal Ga at 3.03 Å", "from_the_defect_Å": 2.78, "in_the_perfect_film": "O at 2.14, 2.14, 2.15, 2.17, 2.29 and 2.37 Å; nearest metal Ga at 3.03 Å", "moved_from_there_Å": 0.14, "in_the_perfect_film_in_r²SCAN": {"C_Q_MHz": -183, "η": 0.94}, "C_Q_MHz": {"r²SCAN": -237, "LAK": -236, "HSE06": -251}, "η": {"r²SCAN": 0.18, "LAK": 0.17, "HSE06": 0.17}}], "other_atoms_within_4_Å": {"columns": "the atom (and its neighbours), its distance from the defect in Å, C_Q in MHz in the perfect film in r²SCAN, the same here in r²SCAN, LAK and HSE06, and η here in r²SCAN", "rows": ["O 119 (InGaZn) 2.04 -4.24 -4.97 -4.65 -5.23 0.65", "O 94 (In3Zn) 2.43 2.27 -2.71 -2.55 -2.83 0.75", "In 13 (6 O) 2.60 -203 -149 -145 -155 0.85", "In 30 (5 O) 2.67 176 162 159 172 0.49", "Ga 42 (4 O) 2.82 15.2 11.6 11.6 12.0 0.56", "In 25 (6 O) 2.92 -106 231 231 242 0.44", "O 122 (In2GaZn, was InGaZn) 2.99 -3.48 -3.45 -3.27 -3.55 0.72", "O 128 (In2Zn2) 3.12 2.34 2.63 2.32 2.87 0.53", "O 145 (In3Ga) 3.15 3.68 3.25 2.94 3.53 0.47", "O 126 (In3Zn) 3.30 1.13 -1.05 -0.99 -1.08 0.43", "O 87 (InZn3) 3.34 1.75 1.95 -1.82 2.07 0.93", "In 0 (6 O) 3.38 -229 -261 -258 -275 0.20", "O 134 (In3Zn) 3.40 1.96 1.90 1.84 1.89 0.86", "Zn 54 (4 O) 3.55 -27.6 22.3 22.8 22.9 0.91", "O 130 (InGaZn) 3.77 3.96 4.46 4.15 4.67 0.59", "O 113 (In2Zn, was In3Zn) 3.89 2.26 4.01 3.63 4.32 0.26", "Zn 68 (5 O) 3.96 -8.2 10.1 10.4 10.0 0.54", "Zn 50 (4 O) 3.99 16.8 17.6 18.0 18.0 0.71"]}, "run_times": ["r²SCAN ground state, with core levels and field gradients, in VASP, 2 runs (168 to 169 atoms): 627 to 674 s each on 16 vCPUs (AMD EPYC, Intel Xeon).", "LAK ground state, with core levels and field gradients, in VASP (169 atoms): 844 s on 16 vCPUs (AMD EPYC).", "HSE06 ground state, with core levels and field gradients, in VASP (169 atoms): 2,426 s on 16 vCPUs (AMD EPYC)."]}